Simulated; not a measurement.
{"formula": "C22H18CuEr2N2O18", "space_group": "P-1", "property": "electric field gradients and quadrupole couplings", "method": {"name": "r²SCAN+rVV10", "program": "our DFT code", "known_error": "In our tests on 74 crystals, none a known magnet or with a U, 83 quadrupole couplings lay typically 10% from the measured ones, but small ones can be far off, and in four salts with nearly degenerate d orbitals Fe's Mössbauer splittings were mostly 1.6 to 3 times too large."}, "notes": ["The gradients are for atoms at rest. Vzz is the tensor's principal value of largest size. A coupling is the size of eQVzz/h, for the isotope's tabulated quadrupole moment Q (Stone, IAEA, INDC(NDS)-0833, 2021). A site's number counts its element's sites in the structure's order.", "The gradients are those of the magnetic state, whose order, uneven filling of the orbitals or slight distortion can give a site a gradient or an asymmetry that the structure's symmetry forbids. Where it makes a site's atoms differ, the largest is given. An NQR line leaves out the hyperfine field of that order, which would split it.", "Our tests had no ²H, and no ¹⁴N in a molecule. Where water or a CH₃, NH₃ or NH₄ group turns, a measured coupling is an average, and can be far smaller.", "Any hyperfine field from the 4f moments of Er is left out.", "The remaining notes are on the crystal's structure and ground state.", "Er is calculated as trivalent, with its 4f electrons held in the core, so their moment and levels are left out. Its PAW file is pslibrary's, regenerated with an added f projector that was set by agreement with VASP.", "r²SCAN binds monovalent Cu in oxides too weakly against divalent Cu and the metal, by about 0.1 eV for each Cu atom in our test against measurement. So it makes Cu₂O unstable against CuO and Cu, though the real one is stable.", "Without a U, the gap in r²SCAN+rVV10 of a compound with moments on an open d shell can be several times too narrow.", "r²SCAN+rVV10 can choose the wrong magnetic order, or give one to a crystal that really has none."], "caution": "Some of these results are doubtful; see the notes after them.", "structure": {"cell": {"a": 6.474, "b": 8.035, "c": 12.652, "alpha": 101.35, "beta": 88.28, "gamma": 103.94}, "sites": [["N", "2i", 0.2045, 0.8924, 0.0528], ["H", "2i", -0.0016, 0.9393, 0.3867], ["H", "2i", 0.0637, 0.6379, 0.9859], ["H", "2i", 0.0826, 0.2117, 0.3072], ["H", "2i", 0.1313, 0.8425, 0.2788], ["H", "2i", 0.1295, 0.3047, 0.4306], ["H", "2i", 0.2137, 0.8622, 0.5211], ["H", "2i", 0.3839, 0.9657, 0.4301], ["H", "2i", 0.339, 0.5206, 0.0659], ["H", "2i", 0.3583, 0.2669, 0.829], ["Er", "2i", 0.454, 0.5858, 0.6489], ["Cu", "1a", 0, 0, 0], ["C", "2i", 0.0769, 0.8322, 0.3601], ["C", "2i", 0.09, 0.3357, 0.6467], ["C", "2i", 0.1955, 0.7219, 0.036], ["C", "2i", 0.2598, 0.8485, 0.4368], ["C", "2i", 0.2921, 0.9215, 0.7733], ["C", "2i", 0.3488, 0.1947, 0.1169], ["C", "2i", 0.3497, 0.6597, 0.0788], ["C", "2i", 0.3574, 0.6941, 0.4089], ["C", "2i", 0.3619, 0.0095, 0.1132], ["C", "2i", 0.4761, 0.0428, 0.8416], ["C", "2i", 0.4831, 0.2215, 0.8615], ["O", "2i", 0.1089, 0.9294, 0.8019], ["O", "2i", 0.1212, 0.4142, 0.5673], ["O", "2i", 0.2069, 0.3958, 0.7303], ["O", "2i", 0.2067, 0.2157, 0.0576], ["O", "2i", 0.1944, 0.2578, 0.3635], ["O", "2i", 0.3356, 0.827, 0.6865], ["O", "2i", 0.3406, 0.6051, 0.3156], ["O", "2i", 0.4645, 0.6544, 0.4806], ["O", "2i", 0.4776, 0.3187, 0.1734]], "relaxed_in": "r²SCAN+rVV10", "starting_structure": "a measured one from the Crystallography Open Database"}, "values": {"sites": {"N": {"Vzz_1e21_V_per_m2": -5.85, "asymmetry": 0.1, "isotope": "14N", "quadrupole_coupling_size_MHz": 2.89, "highest_NQR_line_MHz": 2.24}, "H1": {"Vzz_1e21_V_per_m2": 2.76, "asymmetry": 0.03, "isotope": "2H", "quadrupole_coupling_size_MHz": 0.191, "highest_NQR_line_MHz": 0.145}, "H2": {"Vzz_1e21_V_per_m2": 2.81, "asymmetry": 0.07, "isotope": "2H", "quadrupole_coupling_size_MHz": 0.194, "highest_NQR_line_MHz": 0.149}, "H3": {"Vzz_1e21_V_per_m2": 3.37, "asymmetry": 0.14, "isotope": "2H", "quadrupole_coupling_size_MHz": 0.233, "highest_NQR_line_MHz": 0.183}, "H4": {"Vzz_1e21_V_per_m2": 2.81, "asymmetry": 0.05, "isotope": "2H", "quadrupole_coupling_size_MHz": 0.194, "highest_NQR_line_MHz": 0.148}, "H5": {"Vzz_1e21_V_per_m2": 3.3, "asymmetry": 0.13, "isotope": "2H", "quadrupole_coupling_size_MHz": 0.228, "highest_NQR_line_MHz": 0.179}, "H6": {"Vzz_1e21_V_per_m2": 2.72, "asymmetry": 0.04, "isotope": "2H", "quadrupole_coupling_size_MHz": 0.188, "highest_NQR_line_MHz": 0.143}, "H7": {"Vzz_1e21_V_per_m2": 2.68, "asymmetry": 0.02, "isotope": "2H", "quadrupole_coupling_size_MHz": 0.185, "highest_NQR_line_MHz": 0.14}, "H8": {"Vzz_1e21_V_per_m2": 2.76, "asymmetry": 0.05, "isotope": "2H", "quadrupole_coupling_size_MHz": 0.191, "highest_NQR_line_MHz": 0.145}, "H9": {"Vzz_1e21_V_per_m2": 2.63, "asymmetry": 0.05, "isotope": "2H", "quadrupole_coupling_size_MHz": 0.182, "highest_NQR_line_MHz": 0.139}, "Er": {"Vzz_1e21_V_per_m2": null}, "Cu": {"Vzz_1e21_V_per_m2": -8.71, "asymmetry": 0.5, "Vzz_axis": "at 88° to its shortest bond (to O)", "isotope": "63Cu", "quadrupole_coupling_size_MHz": 46.3, "highest_NQR_line_MHz": 24.1}, "C1": {"Vzz_1e21_V_per_m2": 0.78, "asymmetry": 0.79}, "C2": {"Vzz_1e21_V_per_m2": 4.36, "asymmetry": 0.42}, "C3": {"Vzz_1e21_V_per_m2": 3.11, "asymmetry": 0.92}, "C4": {"Vzz_1e21_V_per_m2": 0.89, "asymmetry": 0.73}, "C5": {"Vzz_1e21_V_per_m2": 3.63, "asymmetry": 0.24}, "C6": {"Vzz_1e21_V_per_m2": 3.55, "asymmetry": 0.25}, "C7": {"Vzz_1e21_V_per_m2": 3.59, "asymmetry": 0.15}, "C8": {"Vzz_1e21_V_per_m2": 4.22, "asymmetry": 0.58}, "C9": {"Vzz_1e21_V_per_m2": -1.91, "asymmetry": 0.96}, "C10": {"Vzz_1e21_V_per_m2": 2.73, "asymmetry": 0.29}, "C11": {"Vzz_1e21_V_per_m2": 4.37, "asymmetry": 0.25}, "O1": {"Vzz_1e21_V_per_m2": -12.5, "asymmetry": 0.33, "isotope": "17O", "quadrupole_coupling_size_MHz": 7.73, "highest_NQR_line_MHz": 2.27}, "O2": {"Vzz_1e21_V_per_m2": -10.3, "asymmetry": 0.82, "isotope": "17O", "quadrupole_coupling_size_MHz": 6.4, "highest_NQR_line_MHz": 1.74}, "O3": {"Vzz_1e21_V_per_m2": -11.4, "asymmetry": 0.57, "isotope": "17O", "quadrupole_coupling_size_MHz": 7.03, "highest_NQR_line_MHz": 2.0}, "O4": {"Vzz_1e21_V_per_m2": 9.55, "asymmetry": 1.0, "isotope": "17O", "quadrupole_coupling_size_MHz": 5.91, "highest_NQR_line_MHz": 1.56}, "O5": {"Vzz_1e21_V_per_m2": -13.9, "asymmetry": 0.74, "isotope": "17O", "quadrupole_coupling_size_MHz": 8.6, "highest_NQR_line_MHz": 2.37}, "O6": {"Vzz_1e21_V_per_m2": -11.8, "asymmetry": 0.83, "isotope": "17O", "quadrupole_coupling_size_MHz": 7.28, "highest_NQR_line_MHz": 1.98}, "O7": {"Vzz_1e21_V_per_m2": -12.1, "asymmetry": 0.36, "isotope": "17O", "quadrupole_coupling_size_MHz": 7.46, "highest_NQR_line_MHz": 2.18}, "O8": {"Vzz_1e21_V_per_m2": 11.0, "asymmetry": 0.89, "isotope": "17O", "quadrupole_coupling_size_MHz": 6.78, "highest_NQR_line_MHz": 1.83}, "O9": {"Vzz_1e21_V_per_m2": -13.7, "asymmetry": 0.48, "isotope": "17O", "quadrupole_coupling_size_MHz": 8.5, "highest_NQR_line_MHz": 2.45}}}, "ground_state": {"method": "r²SCAN+rVV10", "program": "our DFT code", "energy_above_hull_meV_per_atom": 156, "magnetic_order_without_4f_moments": "ferromagnetic", "kind_of_order_is_decided_in_this_method": false}, "notes_on_the_results": {"notes": ["In 10²¹ V/m², Vzz comes out as −5.02 (asymmetry 0.93) at Er. That isn't given as a value, since the 4f electrons are frozen as a round shell, which leaves out their own gradient.", "By Löwdin's projections, Cu's d orbitals hold 9.29 electrons, and dxy + dx²−y² − (dxz + dyz)/2 − dz² is −0.58, with z along the axis of Vzz. These counts move charge from anions to cations, so they compare only between sites with like neighbours, and to about 0.03 electron. A positive imbalance makes Vzz more positive, but uneven p orbitals, which aren't counted, often outweigh it.", "Where the asymmetry is near 1, Vzz's sign and axis say little.", "The remaining notes are on the crystal's structure and ground state.", "The crystal's relaxation moved far from the starting structure.", "The magnetic order is undecided, since the lowest states are too close to rank with confidence."]}, "run_times": {"this_property": ["Our DFT code, r²SCAN+rVV10 single point with electric field gradients (63 atoms, 72 k-points, spin-polarised): 1.9 min on 16 vCPUs (AMD EPYC).", "Our DFT code, r²SCAN+rVV10 single point (63 atoms, 72 k-points, spin-polarised): 2.3 min on 16 vCPUs (AMD EPYC).", "Together these used 68 vCPU-minutes."]}}